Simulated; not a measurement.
{"formula": "C3H6N2O4", "space_group": "P2_1/c", "property": "electric field gradients and quadrupole couplings", "method": {"name": "r²SCAN+rVV10", "program": "dft", "known_error": "In our tests on 74 crystals, 83 quadrupole couplings of various elements lay typically 10% from the measured ones, and within 25% four times in five, though small ones can be far off."}, "notes": ["The gradients are for atoms at rest. Vzz is the tensor's principal value of largest size. A coupling is the size of eQVzz/h, for the isotope's tabulated quadrupole moment Q (Stone, IAEA, INDC(NDS)-0833, 2021). A site's number counts its element's sites in the structure's order.", "Our tests had no ²H, and no ¹⁴N in a molecule. Where water or a CH₃, NH₃ or NH₄ group turns, a measured coupling is an average, and can be far smaller.", "The remaining notes are on the crystal's structure and ground state.", "In a crystal of molecules, the gap in r²SCAN+rVV10 was typically 35 to 45% narrower than by G₀W₀ in our tests."], "caution": "Some of these results are doubtful; see the notes after them.", "values": {"sites": {"C1": {"Vzz_1e21_V_per_m2": 0.82, "asymmetry": 0.07}, "C2": {"Vzz_1e21_V_per_m2": 5.64, "asymmetry": 0.1}, "C3": {"Vzz_1e21_V_per_m2": 2.1, "asymmetry": 0.89}, "H1": {"Vzz_1e21_V_per_m2": 2.77, "asymmetry": 0.02, "isotope": "2H", "quadrupole_coupling_size_MHz": 0.192, "highest_NQR_line_MHz": 0.145}, "H2": {"Vzz_1e21_V_per_m2": 2.8, "asymmetry": 0.02, "isotope": "2H", "quadrupole_coupling_size_MHz": 0.193, "highest_NQR_line_MHz": 0.146}, "H3": {"Vzz_1e21_V_per_m2": 2.78, "asymmetry": 0.02, "isotope": "2H", "quadrupole_coupling_size_MHz": 0.192, "highest_NQR_line_MHz": 0.145}, "H4": {"Vzz_1e21_V_per_m2": 2.69, "asymmetry": 0.09, "isotope": "2H", "quadrupole_coupling_size_MHz": 0.186, "highest_NQR_line_MHz": 0.144}, "H5": {"Vzz_1e21_V_per_m2": 2.69, "asymmetry": 0.09, "isotope": "2H", "quadrupole_coupling_size_MHz": 0.186, "highest_NQR_line_MHz": 0.143}, "H6": {"Vzz_1e21_V_per_m2": 2.95, "asymmetry": 0.2, "isotope": "2H", "quadrupole_coupling_size_MHz": 0.204, "highest_NQR_line_MHz": 0.163}, "O1": {"Vzz_1e21_V_per_m2": -21.3, "asymmetry": 0.87, "isotope": "17O", "quadrupole_coupling_size_MHz": 13.2, "highest_NQR_line_MHz": 3.57}, "O2": {"Vzz_1e21_V_per_m2": -21.6, "asymmetry": 0.84, "isotope": "17O", "quadrupole_coupling_size_MHz": 13.4, "highest_NQR_line_MHz": 3.63}, "O3": {"Vzz_1e21_V_per_m2": 15.6, "asymmetry": 0.43, "isotope": "17O", "quadrupole_coupling_size_MHz": 9.64, "highest_NQR_line_MHz": 2.8}, "O4": {"Vzz_1e21_V_per_m2": -13.9, "asymmetry": 0.36, "isotope": "17O", "quadrupole_coupling_size_MHz": 8.63, "highest_NQR_line_MHz": 2.53}, "N1": {"Vzz_1e21_V_per_m2": 1.49, "asymmetry": 0.31, "Vzz_axis": "at 62° to its shortest bond (to O)", "isotope": "14N", "quadrupole_coupling_size_MHz": 0.736, "highest_NQR_line_MHz": 0.61}, "N2": {"Vzz_1e21_V_per_m2": -10.6, "asymmetry": 0.73, "Vzz_axis": "at 87° to the line to its nearest atom, an H", "isotope": "14N", "quadrupole_coupling_size_MHz": 5.26, "highest_NQR_line_MHz": 4.91}}}, "structure": {"cell": {"a": 9.84, "b": 5.827, "c": 9.382, "beta": 104.42}, "sites": [["C", "4e", 0.0637, 0.1981, 0.35], ["C", "4e", 0.1741, 0.2012, 0.2646], ["C", "4e", 0.4211, 0.215, 0.3177], ["H", "4e", 0.0399, 0.6993, 0.2265], ["H", "4e", 0.0728, 0.1515, 0.9211], ["H", "4e", 0.0729, 0.0434, 0.4173], ["H", "4e", 0.1701, 0.1445, 0.6982], ["H", "4e", 0.1693, 0.0502, 0.195], ["H", "4e", 0.473, 0.7363, 0.4589], ["O", "4e", 0.2387, 0.6951, 0.4665], ["O", "4e", 0.3038, 0.705, 0.1965], ["O", "4e", 0.3101, 0.1995, 0.3723], ["O", "4e", 0.4211, 0.2119, 0.1887], ["N", "4e", 0.3263, 0.75, 0.0777], ["N", "4e", 0.4618, 0.7372, 0.0634]], "relaxed_in": "r²SCAN+rVV10", "starting_structure": "a measured one from the Crystallography Open Database"}, "ground_state": {"method": "r²SCAN+rVV10", "program": "dft", "energy_above_hull_meV_per_atom": 425, "magnetic_order": "none"}, "notes_on_the_results": {"notes": ["By Löwdin's projections, N1's p orbital along the axis of Vzz holds 1.03 electrons, and the two across it 1.08 each on average; N2's p orbital along the axis of Vzz holds 1.63 electrons, and the two across it 1.18 each on average. These counts move charge from anions to cations, so they compare only between sites with like neighbours, and to about 0.03 electron. In our tests such counts followed large changes of a gradient, but not always those of about 10%.", "Where the asymmetry is near 1, Vzz's sign and axis say little.", "The remaining notes are on the crystal's structure and ground state.", "Its volume ends 6% smaller than in the measured structure from which it began. The calculation leaves out thermal and zero-point expansion."]}, "run_times": {"this_property": ["r²SCAN+rVV10 single point with electric field gradients (60 atoms, 80 k-points): 37 s on 16 vCPUs (Intel Xeon).", "r²SCAN+rVV10 single point (60 atoms, 80 k-points): 43 s on 16 vCPUs (Intel Xeon).", "Together these used 21 vCPU-minutes."]}}